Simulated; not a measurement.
{"formula": "Mn3Ti3S8", "space_group": "R-3m", "property": "magnetocrystalline anisotropy and orbital moments", "method": {"name": "r²SCAN with spin–orbit coupling, in the projected form, by second variation, summed by tetrahedra", "program": "dft", "known_error": "On 20 ferromagnetic metals in our tests, given their measured structures and orders, it had the measured easy direction for 16 and the anisotropy constant within a factor of two for 10, but another order can reverse its sign. r²SCAN has no unique form for spins that can tilt. On 60 random magnets with small cells, in the DFT code but with smearing, older PAW data and coarser k-meshes, the spin–orbit part in its multicollinear form, which we trust less, differed from the projected form's by a median of 21%, and had the other sign for 6. In the projected form, second variation came within 10% of self-consistent runs for 56 of the 58 of those that had both."}, "notes": ["These values belong to the calculated collinear order, which may well not be the real one, and another order would have others.", "The anisotropy is for 0 K, and includes the dipolar energy. We haven't tested the orbital moments against measurements.", "The remaining notes are on the crystal's structure and ground state.", "Without a U, r²SCAN can turn an insulating sulfide or selenide with moments into a metal, as r²SCAN did GaV₄S₈ in our tests, though most such metals had no gap in HSE06 either.", "r²SCAN can give a metal moments that are too large, or that the real one lacks, and can choose the wrong order."], "caution": "The crystal's structure or ground state is in some doubt; see the notes after the results.", "values": {"anisotropy_constant_MJ_per_m3": 0.063, "anisotropy_energy_meV_per_magnetic_atom": 0.018, "easy_axis": "c", "direction_is_clear_of_the_k_point_error": true, "spin_magnetisation_T": 0.13, "orbital_moments_μB": {"spins along c": {"Mn1": 0.003, "Mn2": 0.006, "Ti": -0.008}, "spins along a": {"Mn1": 0.005, "Mn2": 0.006, "Ti": -0.011}}}, "structure": {"cell": {"a": 7.191, "c": 18.092}, "sites": [["Mn", "3a", 0, 0, 0], ["Mn", "6c", 0, 0, 0.3754], ["Ti", "9d", 0.5, 0, 0.5], ["S", "6c", 0, 0, 0.243], ["S", "18h", 0.1568, 0.8432, 0.0886]], "relaxed_in": "r²SCAN", "starting_structure": "a calculated one from the Alexandria database"}, "ground_state": {"method": "r²SCAN", "program": "dft", "energy_above_hull_meV_per_atom": 39, "magnetic_order": "ferrimagnetic", "kind_of_order_is_decided_in_this_method": false}, "notes_on_the_results": {"notes": ["In the calculated order, spins are parallel out to 3.66 Å, and opposed in all of the Mn1–Mn2 pairs at 4.22 Å and in all of the Mn2–Ti pairs at 4.24 Å. An element's sites are numbered as they come in the structure. The real crystal's pattern can be another.", "Spin–orbit coupling is added to the collinear state by second variation. In r²SCAN the spin moments within atomic spheres are Mn1 −4.19, Mn2 4.04, Ti −0.45 μB. The magnetic atoms are taken to be those of Mn1, Mn2 and Ti.", "The easy axis is c. Spins at right angles to it, along a, cost 0.0176 meV per magnetic atom more, so K = 0.063 MJ/m³.", "In meV per magnetic atom, the energy along a less that along c is made of +0.0041 from spin–orbit coupling in second variation with smearing, +0.0001 from removing the smearing and +0.0134 from the dipolar fields between the atoms (without a sample's shape). Half the change in each element's spin–orbit energy is Mn +0.0062, Ti −0.0015, S −0.0004. That splits what two elements cause together equally between them, and would add up to the first part if second order were exact.", "Orbital moments are means over a site's atoms, projected on orthogonalised (Löwdin) atomic orbitals, in second variation, and positive where parallel to the atom's spin.", "The anisotropy field 2|K|/M would be 1.22 T and the hardness 2.17, but no field, magnetic hardness or energy product is given as a value where μ₀M is under 0.2 T.", "The dipolar part is summed over the spin density of the run without spin–orbit coupling. It leaves out each atom's field on itself, taking an atom to be all the points that lie nearest to it. With touching spheres as the atoms, it would be +0.0125 meV per magnetic atom, in place of +0.0134.", "In its projected form, r²SCAN sees the spin density only along the direction that is being tested, so a tilt of the spins away from that direction has no exchange field.", "The finest k-mesh has 1,600 points. The directions' energies are summed on it by tetrahedra, which have no smearing but converge more slowly with the k-mesh. The density, the spin and orbital moments and the elements' shares have a Gaussian smearing of 0.1 eV. The PAW data and the cutoff, of 528 eV, are the defaults of the DFT code.", "The remaining notes are on the crystal's structure and ground state.", "The magnetic order is undecided, since the lowest states are too close to rank with confidence."]}, "run_times": {"this_property": ["r²SCAN single point (14 atoms, 200 k-points, spin-polarised): 21 s on 4 vCPUs (Intel Xeon).", "NumPy and SciPy, dipolar sum over the spin density: 8 s on 4 vCPUs (Intel Xeon).", "r²SCAN single point with force-theorem magnetic anisotropy, continued from the converged state, 2 runs (14 atoms, 200 k-points, spin-polarised): 50 s and 3.1 min (1,600-point k-mesh for the non-self-consistent bands) on 4 vCPUs (Intel Xeon).", "Together these used 18 vCPU-minutes."]}}